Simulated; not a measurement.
{"formula": "ZrTiFe", "space_group": "Imma", "property": "plasma frequency and Fermi velocity", "method": {"name": "r²SCAN", "program": "The DFT code and BoltzTraP2 26.3.1", "known_error": "In our tests on 28 metals, its plasma frequencies missed the measured ones by 13% in the median and were mostly too high, most of all in the magnets Fe and FeSn, at 1.7 and 2.6 times the measured."}, "notes": ["BoltzTraP2 interpolated the bands from 865 irreducible k-points. The sums over the Fermi surface are at 300 K, without spin–orbit coupling. The plasma frequency is Drude's, unscreened. All electrons are taken to have one mean free path λ, which isn't calculated. Correlations that make electrons heavier are left out.", "These are the figures of the magnetic order that is given, and can change much with that order.", "The remaining notes are on the crystal's structure and ground state.", "r²SCAN puts the magnetic metals Cr, Fe and Co too low in energy beside many of their compounds, so one that has been made can seem unstable, most of all where that element is among its competing phases.", "r²SCAN can give a metal moments that are too large, or that the real one lacks, and can choose the wrong order."], "structure": {"cell": {"a": 5.209, "b": 5.462, "c": 7.126}, "sites": [["Zr", "4e", 0, 0.25, 0.6178], ["Ti", "4a", 0, 0, 0], ["Fe", "4c", 0.25, 0.25, 0.25]], "relaxed_in": "r²SCAN", "starting_structure": "a calculated one from the Alexandria database"}, "values": {"plasma_frequency_eV": 2.8, "rms_fermi_velocity_1e5_m_per_s": 3.21, "resistivity_times_mean_free_path_1e-16_ohm_m2": 21.5, "lowest_plasma_frequency_eV": 2.38, "highest_plasma_frequency_eV": 3.27, "resistivity_times_mean_free_path_along_best_axis_1e-16_ohm_m2": 16.1, "resistivity_times_mean_free_path_along_worst_axis_1e-16_ohm_m2": 28.8, "spin_polarisation_of_current_percent": 20}, "ground_state": {"method": "r²SCAN", "program": "dft", "energy_above_hull_meV_per_atom": 42, "magnetic_order": "ferrimagnetic"}, "notes_on_the_results": {"notes": ["The plasma frequency is 3.27 eV along a, 2.69 along b and 2.38 along c, with a root mean square of 2.80.", "The resistivity times λ is 16.1 × 10⁻¹⁶ Ω m² along a, 23.3 along b and 28.8 along c, with a harmonic mean of 21.5.", "The mean plasma frequency is 2.18 eV for the majority spin and 1.77 eV for the minority spin, which add in squares. In these sums the two spins have 0.33 and 0.16 states per eV and atom, with root-mean-square velocities of 3.05 and 3.51 × 10⁵ m/s. With one relaxation time, the current's spin polarisation is 20%, in favour of the majority spin."]}, "run_times": {"this_property": ["r²SCAN single point with band energies, 5 runs (6 atoms, 1,024 k-points, spin-polarised): from 17 s (bands at 320 k-points) to 26 s (bands at 865 k-points) on 16 vCPUs (AMD EPYC), summing to 1.7 min.", "BoltzTraP2, band interpolation and Boltzmann transport, 3 runs (6 atoms): from 7 s (11 bands, 125 irreducible k-points) to 8 s (12 bands, 865 irreducible k-points) on 4 vCPUs (AMD EPYC), summing to 23 s.", "Together these used 29 vCPU-minutes."]}}